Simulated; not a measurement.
{"step": "AlHF2* → AlF2* + H*", "face": "RuAl(100)", "about": "Part of a network of reactions for the thermal atomic layer deposition of RuAl on itself. The slab was cut from the crystal at rev-vdW-DF2's lattice (a = 2.993 Å), and is 8.8 Å thick, with its lowest 57% of atoms held and Al outermost. In rev-vdW-DF2 it had the lowest surface energy of 8 endings of 5 low-index faces that aren't polar, each in its smallest cell, at chemical potentials midway between those of the film's equilibria with its two neighbouring solids. In rev-vdW-DF2's tests of this slab with Cl, CO and an adatom, a finer k-mesh than the energies' moved an energy of adsorption by up to 0.02 eV (0.9%), a wider cell (where the site was the same) by 0.02 eV (0.9%), and more held layers by 0.02 eV (1.2%), where the percentages are of those energies' mean size.", "method": "Plane-wave PAW DFT in our DFT code. rev-vdW-DF2 made the structures and vibrations, from starts that learned potentials proposed, and r²SCAN+rVV10, optB88-vdW and RPBE are single points on those structures. optB88-vdW is close kin to rev-vdW-DF2, so their agreement shows little, and RPBE has no dispersion, so it binds large fragments too weakly. A star marks what is adsorbed. Each fragment is alone in its cell on a clean face, where a film that grows is crowded and rough. Energies are electronic, with no zero-point energy unless they say so. The slab is Al48Ru36, with its lowest 48 atoms held, in a cell of 1.07 nm² by 25 Å, with a dipole correction. Its k-mesh is 2×2 shifted for structures and 3×3 for energies, which are extrapolated from a Gaussian smearing of 0.2 eV. Each energy had a search for lower electronic states. rev-vdW-DF2's also tested for a magnet, and the other methods have spin only where it found one. Wavenumbers are with the slab held still, so by the reduced mass the stretch of a bond to one of its atoms is too low, by up to about half where that atom is much the lighter. Reactants and products are each at their lowest found, and apart, from runs that aren't among those timed here. Free molecules and solids were relaxed in rev-vdW-DF2 too, in cells and meshes of their own, and each method has one cutoff for them and the slab. Atoms count as bonded within 1.22 times the sum of their covalent radii plus 0.1 Å, and hollows of different stacking aren't told apart.", "search": "The learned potential PET-MAD began 18 scans and 40 guesses with the bonds half made, and refined the lowest, which it also tried at 24 other places. Another learned potential climbed from 32 copies of the lowest tops. DFT tried 3 of the lowest paths, and a lower one may exist. Moves between sites and conformers are taken to be faster than the step. One calculator jumped between all these structures, which is the likely cause of any warning on its trajectory's energy.", "known_errors": ["Against 15 barriers of small molecules on Ru, Rh, Ir and NiAl, derived from measurements (three are those of functionals that match molecular beams, one of them RPBE), the mean absolute error was 0.41 eV (46% of the mean size) in rev-vdW-DF2, 0.50 (55%) in r²SCAN+rVV10, 0.35 (39%) in optB88-vdW and 0.16 (18%) in RPBE. On average rev-vdW-DF2 put the 7 from the gas 0.56 eV (77%) too low, the 5 splittings on the surface 0.29 eV (31%) too low and the 3 recombinations 0.28 eV (22%) too high. In rev-vdW-DF2, 29 differences between them of over 0.2 eV (0.87 on average) were 58% off, and 86% had the right sign. So rev-vdW-DF2 missed our pass mark (0.2 eV and 25%, with differences under 50% off and 85% right in sign). RPBE met it. Trends between faces are barely tested. No measured case had a halogen, a precursor or a large ligand, or was on Mo or a silicide.", "In all 26 whole reactions that were checked against tabulated enthalpies (of metal halides, carbonyls and RuO₄), all four methods put the way from the gaseous precursor to the film too far uphill, by a mean 1.6 to 1.9 eV a molecule (47% to 57% of the mean size). Their spread doesn't show this error, and how it's shared among the steps is unknown.", "A random 162 steps were searched again on PET-MAD alone, about three times as hard and from another seed. In rev-vdW-DF2 its top was over 0.1 eV lower (about 14% of a typical barrier) in 24, and that much higher in 11. Only 10 of the lower ones were converged saddles that lead to the products, and those were at most 0.5 eV lower.", "As a test of the program alone, VASP made r²SCAN+rVV10 single points on the same structures for 1099 steps of smaller fragments without spin. Its barriers differed from our DFT code's by a mean 0.004 eV (0.6% of their mean size), and by at most 0.03."], "outcome": "The top is a saddle that was converged on DFT's forces, with a negative curvature along its mode. DFT relaxations from its two sides gave the structures before and after it. Those could stop at 0.05 eV/Å, so either may be a shelf and no true minimum.", "top_above_the_reactants_eV": {"rev-vdW-DF2": 1.13, "r²SCAN+rVV10": 1.39, "optB88-vdW": 1.14, "RPBE": 1.12, "range": "0.27 eV, 23% of their mean size (0.26 eV without RPBE)"}, "top_above_the_free_molecule_eV": {"rev-vdW-DF2": -1.3, "r²SCAN+rVV10": -1.35, "optB88-vdW": -1.34, "RPBE": -0.75, "range": "0.60 eV, 51% of their mean size (0.05 eV without RPBE)", "signs": "agree"}, "reaction_energy_eV": {"rev-vdW-DF2": 0.69, "r²SCAN+rVV10": 1.09, "optB88-vdW": 0.65, "RPBE": 0.64, "range": "0.45 eV, 59% of their mean size (0.44 eV without RPBE)", "signs": "agree"}, "rates": {"about": "By transition-state theory, at kT/h over the highest in free energy of the top and the two sides, with no tunnelling, diffusion or count of equivalent paths. Where two fragments meet, a constant is per site, and is to be multiplied by both coverages. The adsorbate's atoms vibrate harmonically on a rigid slab, with imaginary modes and those under 50 cm⁻¹ raised to that, which understates the entropy of what is loosely bound.", "°C": [200, 300, 400], "forward": {"rev-vdW-DF2_zero_point_change_to_the_top_eV": -0.08, "rev-vdW-DF2_prefactor_over_the_top_at_300_°C_per_s": "1.1e+13", "log10_rate_constant_per_s": {"rev-vdW-DF2": [1.8, 3.8, 5.2], "r²SCAN+rVV10": [-1.0, 1.5, 3.3], "optB88-vdW": [1.6, 3.7, 5.1], "RPBE": [1.9, 3.9, 5.3], "range": [2.9, 2.4, 2.0], "range_without_RPBE": [2.8, 2.3, 1.9]}}, "backward": {"rev-vdW-DF2_zero_point_change_to_the_top_eV": -0.04, "rev-vdW-DF2_prefactor_over_the_top_at_300_°C_per_s": "2.5e+12", "log10_rate_constant_per_s": {"rev-vdW-DF2": [8.1, 8.9, 9.4], "r²SCAN+rVV10": [9.6, 10.1, 10.4], "optB88-vdW": [7.5, 8.4, 9.0], "RPBE": [7.8, 8.6, 9.2], "range": [2.1, 1.7, 1.4], "range_without_RPBE": [2.1, 1.7, 1.4]}}, "from_the_gas": {"about": "Of an ideal gas that is trapped at every collision, and then either leaves or takes this step, on 15 sites a nm².", "collisions_per_site_and_s_at_10_Pa": [9900.0, 9000.0, 8300.0], "log10_chance_per_collision": {"rev-vdW-DF2": [0.0, 0.0, 0.0], "r²SCAN+rVV10": [0.0, 0.0, 0.0], "optB88-vdW": [0.0, 0.0, 0.0], "RPBE": [0.0, 0.0, 0.0], "range": [0.0, 0.0, 0.0], "range_without_RPBE": [0.0, 0.0, 0.0]}}}, "in_rev-vdW-DF2": {"apart": {"AlHF2*": "Al to 4 Al and 1 Ru; F to 1 Al (×2)", "AlF2*": "Al to 4 Al; F to 1 Al (×2)", "H*": "H to 1 Al"}, "along_the_path": {"before": {"eV_against_the_top_on_the_structures_mesh": -1.13, "parting_Al1–H4_Å": 1.6, "bonded": "Al to 4 Al and 1 Ru; F to 1 Al (×2)"}, "top": {"eV_against_the_top_on_the_structures_mesh": 0.0, "parting_Al1–H4_Å": 3.27, "bonded": "Al to 4 Al and 1 Ru; F to 1 Al (×2); H to 1 Al"}, "after": {"eV_against_the_top_on_the_structures_mesh": 0.0, "parting_Al1–H4_Å": 3.41, "bonded": "Al to 4 Al and 1 Ru; F to 1 Al (×2); H to 2 Al"}}, "at_the_top": {"bonds_to_the_slab_Å": {"Al1–Ru(s)": [2.67], "Al1–Al(s)": [2.69, 2.72, 2.76, 2.81], "F2–Al(s)": [1.87], "F3–Al(s)": [1.88], "H4–Al(s)": [1.77]}, "own_bonds_Å": {"Al1–F2": 1.87, "Al1–F3": 1.87}, "bader_charge_e": -1.52, "bader_charges_e": {"Al1": 1.2, "F2": -0.97, "F3": -0.96, "H4": -0.79}, "work_function_eV": {"clean": 3.36, "with_it": 4.04}, "d_band_centre_of_the_bonded_atoms_when_clean_eV": -1.24, "largest_move_of_a_slab_atom_Å": 0.3, "wavenumbers_cm-1": "178i 137 154 158 195 248 304 318 445 460 608 1215", "structure_Å": "Al1 0.00 0.00 1.70; F2 1.83 0.30 1.95; F3 0.28 -1.82 1.99; H4 -3.25 0.27 1.49; Ru(s) -0.06 -0.08 -0.97; Al(s) -2.31 -0.43 0.15; Al(s) -0.51 2.10 0.10; Al(s) 2.18 0.35 0.12; Al(s) 0.41 -2.26 0.16"}}, "notes": ["No barrier was sought between the gas and its adsorbed state."], "run_times": ["a search for a fragment's poses with the learned potential PET-MAD (88 atoms): 366 s on 16 vCPUs (AMD EPYC).", "a search for a step's saddles with the learned potential PET-MAD (88 atoms): 1,013 s on 16 vCPUs (Intel Xeon).", "rev-vdW-DF2 search for a saddle and its ends in our DFT code, with the learned potential PET-MAD choosing the steps, 2 runs (88 atoms): 452 to 827 s each on 16 vCPUs (AMD EPYC, Intel Xeon).", "rev-vdW-DF2 relaxation of a slab in our DFT code (84 atoms): 28 s on 16 vCPUs (AMD EPYC).", "rev-vdW-DF2 single point on a slab in our DFT code, with a search for lower electronic states, 3 runs (84 to 88 atoms): 19 to 243 s each on 16 vCPUs (AMD EPYC).", "r²SCAN+rVV10 single point on a slab in our DFT code, with a search for lower electronic states, 2 runs (84 to 88 atoms): 89 to 142 s each on 16 vCPUs (AMD EPYC).", "optB88-vdW single point on a slab in our DFT code, with a search for lower electronic states, 2 runs (84 to 88 atoms): 29 to 42 s each on 16 vCPUs (AMD EPYC).", "RPBE single point on a slab in our DFT code, with a search for lower electronic states, 2 runs (84 to 88 atoms): 21 to 26 s each on 16 vCPUs (AMD EPYC).", "searches for saddles and their ends with a learned potential, and not DFT (88 atoms): 7 s on one shared H100.", "rev-vdW-DF2 force constants of an adsorbate by finite differences in our DFT code (88 atoms): 343 s on 16 vCPUs (Intel Xeon)."]}